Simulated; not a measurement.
{"material": "amorphous Si₁O₁.₇₁N₀.₁₉ on SiGe₃", "family": "amorphous insulators on silicon, germanium and other cubic channels", "design": {"channel": "SiGe3", "host": "Si", "guest": null, "share": 0.1, "nitrogen": 0.1}, "what": "one periodic stack of amorphous Si₁O₁.₇₁N₀.₁₉ and SiGe₃(001), with two interfaces", "formula": "Ge64N10O97Si72", "method": "A stack is periodic, with two abrupt interfaces on SiGe₃(001), and has no native oxide, interlayer, hydrogen or fixed charge. The insulator has just enough extra anions to take the electrons of the faces' cut bonds. The channel is an unstrained, ordered cell of eight atoms, and not a random alloy. The insulator was melted and quenched between the faces by the learned potential PET-MAD, with every mass set to 25 u, under restraints that keep the channel whole, its back bonds free of anions, the anions apart and the film unpolarised. Then r²SCAN relaxed it for up to about eight steps at one k-point, with the channel's inner planes held, and lined up the two sides by the potentials at their atoms. The insulator's edges are medians over 6 cells of the glass alone, which PET-MAD quenched and r²SCAN relaxed. They are from PBE0 with 1/ε∞ of exact exchange, in one snapshot of PET-MAD's zero-point and 300 K vibrations. The channel's edges are HSE06's at r²SCAN's lattice, with the valence edge raised as spin–orbit coupling raises r²SCAN's. The code is our DFT code, but for the channel's lattice and spin–orbit shift and the glass's ε∞, which are VASP's.", "check_against_measurements": {"summary": "This method failed its check, against internal photoemission from one group on 12 channels and photoemission from seven groups on silicon. Between channels, a change in the insulator's conduction edge over the channel's valence edge was 0.68 eV off (root mean square), where 0.5 was allowed and predicting no change gives 0.70. A change of insulator was 0.69 eV off for electrons, against 0.64, and 0.87 for holes, against 0.92. Without silica, both were about twice as far off as predicting no change. Against internal photoemission, the conduction edges of insulators other than silica lay 0.5 eV too low on silicon, on average, and 0.5 eV too high on germanium. Barriers for holes were 0.7 eV too high on average, and Al₂O₃'s and HfO₂'s on silicon 0.9 to 2.3 eV too high. Nine of the alloy channels weren't compared, SiGe among them. The channel's gap, which the barrier for electrons subtracts, is unchecked, as are the density, the permittivity and the bonds.", "properties": {}}, "caveats": ["The potential feels no long-range field, and it sets where the ions near the interface end up, and so the interface's dipole. Melting eight pairs again in r²SCAN moved their mean barriers by up to 0.7 eV, and the standard errors leave that out.", "A stack has a gap if r²SCAN gives it over 0.3 eV at its one k-point. The others are averaged in, and the mean is unsound if they are the majority.", "By our own rule, a cell is partly crystallised if its cations' strongest Bragg peak is over half a perfect crystal's. Glassy ones have 0.15 to 0.4 of it, and some lie between.", "The hybrid's gaps of these glasses can miss those of real films by about 2 eV either way. Silica's is 9.9 eV against a measured 8.9 (Afanas'ev and Stesmans, 2000)."], "this_stack": {"electron_barrier_ev": null, "hole_barrier_ev": null, "r2scan_gap_at_one_k_point_ev": 0.157}, "mean_of_all_stacks": {"electron_barrier_ev": null, "hole_barrier_ev": null, "percent_with_a_gap": 30.0}, "partly_crystallised": false, "strongest_bragg_peak_of_the_cations": 0.173, "mean_atom_of_the_channel_faces": {"bonds_to_insulator_anions": 2.0, "bonds_to_insulator_cations": 0.062, "bonds_along_the_face": 0.0, "share_with_under_four_bonds": 0.188}, "largest_force_left_ev_angstrom": 0.118, "quench_ps": 13.8, "structure_from_learned_potential": {"lattice_angstrom": [[11.229, 0.0, 0.0], [0.0, 11.229, 0.0], [0.0, 0.0, 31.74]], "sites_fractional": [["Ge", 0.0194, 0.0199, 0.4548], ["Ge", 0.2503, 0.2163, 0.4482], ["Ge", 0.0134, 0.505, 0.4244], ["Ge", 0.21, 0.7137, 0.4373], ["Ge", 0.5394, 0.9876, 0.4542], ["Ge", 0.7277, 0.2313, 0.4449], ["Ge", 0.4883, 0.5161, 0.4389], ["Ge", 0.8205, 0.7989, 0.4356], ["Ge", 0.3877, 0.0997, 0.4038], ["Ge", 0.3657, 0.6291, 0.3919], ["Ge", 0.877, 0.1207, 0.4031], ["Ge", 0.8693, 0.6291, 0.3896], ["Si", 0.1468, 0.3624, 0.3964], ["Si", 0.118, 0.8809, 0.4018], ["Si", 0.6231, 0.377, 0.4007], ["Si", 0.641, 0.8732, 0.3994], ["Si", 0.2485, 0.9968, 0.357], ["Si", 0.2498, 0.4947, 0.3517], ["Si", 0.7519, 0.0011, 0.3555], ["Si", 0.7422, 0.4954, 0.3536], ["Ge", 0.0029, 0.2483, 0.3563], ["Ge", 0.0052, 0.7575, 0.3524], ["Ge", 0.4969, 0.2465, 0.3578], ["Ge", 0.5056, 0.7579, 0.3551], ["Ge", 0.1264, 0.1236, 0.3096], ["Ge", 0.3736, 0.3764, 0.3096], ["Ge", 0.1264, 0.6236, 0.3096], ["Ge", 0.3736, 0.8764, 0.3096], ["Ge", 0.6264, 0.1236, 0.3096], ["Ge", 0.8736, 0.3764, 0.3096], ["Ge", 0.6264, 0.6236, 0.3096], ["Ge", 0.8736, 0.8764, 0.3096], ["Ge", 0.0014, 0.9986, 0.2644], ["Ge", 0.2486, 0.2514, 0.2644], ["Ge", 0.0014, 0.4986, 0.2644], ["Ge", 0.2486, 0.7514, 0.2644], ["Ge", 0.5014, 0.9986, 0.2644], ["Ge", 0.7486, 0.2514, 0.2644], ["Ge", 0.5014, 0.4986, 0.2644], ["Ge", 0.7486, 0.7514, 0.2644], ["Ge", 0.3736, 0.1236, 0.2201], ["Ge", 0.3736, 0.6236, 0.2201], ["Ge", 0.8736, 0.1236, 0.2201], ["Ge", 0.8736, 0.6236, 0.2201], ["Si", 0.1264, 0.3764, 0.2201], ["Si", 0.1264, 0.8764, 0.2201], ["Si", 0.6264, 0.3764, 0.2201], ["Si", 0.6264, 0.8764, 0.2201], ["Si", 0.2486, 0.9986, 0.1769], ["Si", 0.2486, 0.4986, 0.1769], ["Si", 0.7486, 0.9986, 0.1769], ["Si", 0.7486, 0.4986, 0.1769], ["Ge", 0.0014, 0.2514, 0.1769], ["Ge", 0.0014, 0.7514, 0.1769], ["Ge", 0.5014, 0.2514, 0.1769], ["Ge", 0.5014, 0.7514, 0.1769], ["Ge", 0.1264, 0.1236, 0.1327], ["Ge", 0.3736, 0.3764, 0.1327], ["Ge", 0.1264, 0.6236, 0.1327], ["Ge", 0.3736, 0.8764, 0.1327], ["Ge", 0.6264, 0.1236, 0.1327], ["Ge", 0.8736, 0.3764, 0.1327], ["Ge", 0.6264, 0.6236, 0.1327], ["Ge", 0.8736, 0.8764, 0.1327], ["Ge", 0.0062, 0.0032, 0.0871], ["Ge", 0.2612, 0.2358, 0.086], ["Ge", 0.0007, 0.4968, 0.0866], ["Ge", 0.2537, 0.7446, 0.0897], ["Ge", 0.5072, 0.9981, 0.0899], ["Ge", 0.7425, 0.2582, 0.0828], ["Ge", 0.5145, 0.4913, 0.0861], ["Ge", 0.7499, 0.7489, 0.0897], ["Ge", 0.4209, 0.1356, 0.0413], ["Ge", 0.3837, 0.6181, 0.0478], ["Ge", 0.8705, 0.1274, 0.0419], ["Ge", 0.8646, 0.6226, 0.0442], ["Si", 0.1359, 0.3737, 0.0467], ["Si", 0.1515, 0.8846, 0.0477], ["Si", 0.6423, 0.3991, 0.0297], ["Si", 0.6407, 0.8846, 0.0477], ["Si", 0.3204, 0.9708, 0.009], ["Si", 0.2839, 0.4696, 0.0078], ["Si", 0.7846, 0.9702, 0.0006], ["Si", 0.7267, 0.5694, 0.9854], ["Ge", 0.9982, 0.2674, 0.0015], ["Ge", 0.9946, 0.7719, 0.0164], ["Ge", 0.5065, 0.3222, 0.9743], ["Ge", 0.5104, 0.758, 0.0103], ["O", 0.3412, 0.4723, 0.5565], ["O", 0.2127, 0.0423, 0.6031], ["O", 0.1786, 0.3573, 0.9118], ["O", 0.9698, 0.4081, 0.9493], ["O", 0.6995, 0.4871, 0.7247], ["O", 0.0921, 0.377, 0.5979], ["Si", 0.911, 0.9605, 0.5525], ["O", 0.4772, 0.1468, 0.6426], ["O", 0.782, 0.1024, 0.6526], ["O", 0.3956, 0.2608, 0.7104], ["O", 0.9356, 0.4093, 0.4589], ["O", 0.4409, 0.7345, 0.9055], ["O", 0.5188, 0.2703, 0.7789], ["O", 0.7909, 0.7158, 0.4817], ["O", 0.7697, 0.6539, 0.8558], ["O", 0.0743, 0.9426, 0.9385], ["O", 0.4349, 0.8637, 0.7533], ["Si", 0.1872, 0.0742, 0.6516], ["O", 0.2795, 0.5988, 0.6282], ["O", 0.3596, 0.3534, 0.9941], ["O", 0.1581, 0.4053, 0.5148], ["O", 0.3817, 0.8884, 0.6126], ["N", 0.7892, 0.5601, 0.933], ["O", 0.3637, 0.7123, 0.5583], ["N", 0.4067, 0.8644, 0.9802], ["O", 0.0488, 0.6696, 0.9785], ["Si", 0.4232, 0.7114, 0.8551], ["N", 0.5464, 0.6921, 0.6201], ["O", 0.9236, 0.5662, 0.6632], ["O", 0.9313, 0.8072, 0.6544], ["Si", 0.4165, 0.7321, 0.7322], ["Si", 0.1368, 0.0711, 0.9452], ["Si", 0.0091, 0.8781, 0.8986], ["Si", 0.0774, 0.315, 0.6431], ["O", 0.2792, 0.9185, 0.5368], ["O", 0.5453, 0.6863, 0.7171], ["O", 0.0604, 0.0736, 0.7843], ["O", 0.5099, 0.2023, 0.9347], ["O", 0.5439, 0.4856, 0.8047], ["Si", 0.0183, 0.5228, 0.6979], ["Si", 0.8543, 0.4014, 0.5005], ["Si", 0.2498, 0.912, 0.8567], ["O", 0.2432, 0.5421, 0.9667], ["O", 0.2523, 0.0301, 0.8282], ["Si", 0.6739, 0.7395, 0.7291], ["O", 0.1991, 0.1272, 0.9043], ["O", 0.325, 0.8036, 0.8363], ["O", 0.9387, 0.4363, 0.5407], ["O", 0.9452, 0.2729, 0.7865], ["O", 0.3217, 0.7371, 0.6947], ["O", 0.7428, 0.8685, 0.8273], ["O", 0.2782, 0.1913, 0.7749], ["O", 0.3728, 0.5776, 0.8448], ["O", 0.7167, 0.6893, 0.7752], ["O", 0.5107, 0.0629, 0.7187], ["Si", 0.4056, 0.5269, 0.7979], ["Si", 0.0644, 0.4404, 0.9084], ["O", 0.1046, 0.5761, 0.9055], ["O", 0.7656, 0.303, 0.9195], ["Si", 0.6824, 0.386, 0.6905], ["O", 0.7905, 0.2702, 0.4959], ["O", 0.5953, 0.375, 0.6532], ["O", 0.1375, 0.5839, 0.564], ["O", 0.2567, 0.7268, 0.4899], ["O", 0.1246, 0.6216, 0.6986], ["N", 0.641, 0.069, 0.5831], ["O", 0.6607, 0.8837, 0.7332], ["N", 0.6104, 0.2923, 0.8577], ["Si", 0.5137, 0.1452, 0.5928], ["Si", 0.8503, 0.4213, 0.9166], ["O", 0.1318, 0.1277, 0.4678], ["Si", 0.4699, 0.7862, 0.5928], ["O", 0.5299, 0.8656, 0.5551], ["N", 0.7889, 0.2977, 0.7083], ["O", 0.4087, 0.0903, 0.5651], ["O", 0.2277, 0.7574, 0.9356], ["O", 0.0137, 0.9005, 0.5834], ["O", 0.9744, 0.9775, 0.5057], ["O", 0.5004, 0.415, 0.9256], ["O", 0.8159, 0.0678, 0.7923], ["Si", 0.322, 0.9832, 0.5792], ["O", 0.1769, 0.2169, 0.6526], ["Si", 0.6515, 0.9483, 0.5472], ["Si", 0.0407, 0.8747, 0.6321], ["Si", 0.1777, 0.1342, 0.8051], ["O", 0.0409, 0.1666, 0.9618], ["O", 0.8854, 0.8688, 0.9918], ["Si", 0.69, 0.6248, 0.497], ["N", 0.1235, 0.2446, 0.8394], ["O", 0.9366, 0.4853, 0.7407], ["O", 0.9268, 0.1183, 0.7211], ["Si", 0.8149, 0.4079, 0.7483], ["Si", 0.6926, 0.7332, 0.8226], ["O", 0.7417, 0.0165, 0.9542], ["O", 0.4346, 0.8666, 0.4754], ["N", 0.7837, 0.8887, 0.5533], ["Si", 0.9737, 0.2909, 0.8388], ["O", 0.1545, 0.7866, 0.6378], ["Si", 0.8084, 0.6959, 0.9031], ["O", 0.6282, 0.9965, 0.4996], ["O", 0.3248, 0.2686, 0.4953], ["O", 0.7519, 0.2767, 0.6008], ["O", 0.8635, 0.2098, 0.8559], ["Si", 0.2795, 0.592, 0.5766], ["O", 0.6582, 0.4882, 0.5873], ["O", 0.3212, 0.9356, 0.901], ["Si", 0.3041, 0.4055, 0.5113], ["O", 0.9524, 0.2475, 0.6488], ["O", 0.7278, 0.8164, 0.9131], ["O", 0.5845, 0.015, 0.7952], ["Si", 0.2229, 0.2517, 0.8812], ["Si", 0.6549, 0.634, 0.5916], ["O", 0.8884, 0.0948, 0.5749], ["O", 0.8986, 0.9667, 0.8901], ["Si", 0.8645, 0.185, 0.6819], ["Si", 0.7706, 0.1302, 0.601], ["Si", 0.418, 0.1303, 0.688], ["O", 0.3365, 0.4129, 0.7779], ["O", 0.3733, 0.4834, 0.4761], ["Si", 0.2187, 0.6836, 0.6648], ["N", 0.9532, 0.4127, 0.8724], ["O", 0.7673, 0.7057, 0.6942], ["Si", 0.6046, 0.355, 0.8081], ["Si", 0.7098, 0.0074, 0.8207], ["O", 0.0977, 0.6118, 0.4526], ["O", 0.9452, 0.7481, 0.905], ["O", 0.594, 0.1484, 0.4437], ["O", 0.0863, 0.4049, 0.6828], ["O", 0.7865, 0.6656, 0.6101], ["Si", 0.5454, 0.9571, 0.75], ["O", 0.6175, 0.6643, 0.9812], ["N", 0.6951, 0.0613, 0.8729], ["Si", 0.7323, 0.2136, 0.8778], ["O", 0.7432, 0.3729, 0.7917], ["O", 0.645, 0.666, 0.542], ["O", 0.2969, 0.0515, 0.6841], ["Si", 0.0774, 0.4522, 0.554], ["O", 0.5265, 0.2864, 0.5807], ["Si", 0.3817, 0.2835, 0.7608], ["Si", 0.8506, 0.6898, 0.6537], ["Si", 0.932, 0.1293, 0.7713], ["O", 0.3757, 0.6362, 0.7672], ["Si", 0.4927, 0.2976, 0.8949], ["Si", 0.3492, 0.8155, 0.5117], ["Si", 0.156, 0.6409, 0.9473], ["Si", 0.6339, 0.3582, 0.6018], ["O", 0.3637, 0.2752, 0.8707], ["O", 0.1103, 0.8729, 0.8625], ["O", 0.578, 0.6232, 0.4645], ["O", 0.07, 0.9941, 0.6609], ["O", 0.5518, 0.7315, 0.8331], ["O", 0.2428, 0.0534, 0.9777], ["Si", 0.7619, 0.9596, 0.9072], ["O", 0.7432, 0.4914, 0.4993], ["Si", 0.3548, 0.8248, 0.9316]]}, "structure_after_r2scan": {"lattice_angstrom": [[11.229, 0.0, 0.0], [0.0, 11.229, 0.0], [0.0, 0.0, 31.74]], "sites_fractional": [["Ge", 0.0167, 0.0288, 0.4529], ["Ge", 0.2448, 0.2261, 0.4481], ["Ge", 0.005, 0.5107, 0.4247], ["Ge", 0.2032, 0.7181, 0.4349], ["Ge", 0.547, 0.9827, 0.4562], ["Ge", 0.7142, 0.2317, 0.4474], ["Ge", 0.4875, 0.5235, 0.4384], ["Ge", 0.8234, 0.8185, 0.4396], ["Ge", 0.3819, 0.1091, 0.4015], ["Ge", 0.3613, 0.6302, 0.3918], ["Ge", 0.8673, 0.1241, 0.4047], ["Ge", 0.8564, 0.6361, 0.391], ["Si", 0.1383, 0.3662, 0.3955], ["Si", 0.1135, 0.886, 0.4015], ["Si", 0.6183, 0.3791, 0.4018], ["Si", 0.6349, 0.8696, 0.3968], ["Si", 0.2476, 0.9967, 0.3565], ["Si", 0.2484, 0.4939, 0.3516], ["Si", 0.75, 0.0009, 0.3553], ["Si", 0.7414, 0.4949, 0.354], ["Ge", 0.9983, 0.2461, 0.3564], ["Ge", 0.0004, 0.7563, 0.3532], ["Ge", 0.4977, 0.249, 0.357], ["Ge", 0.5015, 0.7555, 0.3538], ["Ge", 0.1264, 0.1236, 0.3096], ["Ge", 0.3736, 0.3764, 0.3096], ["Ge", 0.1264, 0.6236, 0.3096], ["Ge", 0.3736, 0.8764, 0.3096], ["Ge", 0.6264, 0.1236, 0.3096], ["Ge", 0.8736, 0.3764, 0.3096], ["Ge", 0.6264, 0.6236, 0.3096], ["Ge", 0.8736, 0.8764, 0.3096], ["Ge", 0.0014, 0.9986, 0.2644], ["Ge", 0.2486, 0.2514, 0.2644], ["Ge", 0.0014, 0.4986, 0.2644], ["Ge", 0.2486, 0.7514, 0.2644], ["Ge", 0.5014, 0.9986, 0.2644], ["Ge", 0.7486, 0.2514, 0.2644], ["Ge", 0.5014, 0.4986, 0.2644], ["Ge", 0.7486, 0.7514, 0.2644], ["Ge", 0.3736, 0.1236, 0.2201], ["Ge", 0.3736, 0.6236, 0.2201], ["Ge", 0.8736, 0.1236, 0.2201], ["Ge", 0.8736, 0.6236, 0.2201], ["Si", 0.1264, 0.3764, 0.2201], ["Si", 0.1264, 0.8764, 0.2201], ["Si", 0.6264, 0.3764, 0.2201], ["Si", 0.6264, 0.8764, 0.2201], ["Si", 0.2486, 0.9986, 0.1769], ["Si", 0.2486, 0.4986, 0.1769], ["Si", 0.7486, 0.9986, 0.1769], ["Si", 0.7486, 0.4986, 0.1769], ["Ge", 0.0014, 0.2514, 0.1769], ["Ge", 0.0014, 0.7514, 0.1769], ["Ge", 0.5014, 0.2514, 0.1769], ["Ge", 0.5014, 0.7514, 0.1769], ["Ge", 0.1264, 0.1236, 0.1327], ["Ge", 0.3736, 0.3764, 0.1327], ["Ge", 0.1264, 0.6236, 0.1327], ["Ge", 0.3736, 0.8764, 0.1327], ["Ge", 0.6264, 0.1236, 0.1327], ["Ge", 0.8736, 0.3764, 0.1327], ["Ge", 0.6264, 0.6236, 0.1327], ["Ge", 0.8736, 0.8764, 0.1327], ["Ge", 0.0085, 0.0001, 0.0873], ["Ge", 0.2627, 0.2342, 0.0864], ["Ge", 0.9958, 0.4996, 0.0864], ["Ge", 0.2508, 0.7474, 0.0887], ["Ge", 0.5041, 0.0018, 0.0893], ["Ge", 0.7405, 0.2611, 0.0829], ["Ge", 0.5102, 0.4954, 0.0847], ["Ge", 0.749, 0.7494, 0.089], ["Ge", 0.4211, 0.1406, 0.0394], ["Ge", 0.3789, 0.6224, 0.0447], ["Ge", 0.8658, 0.1223, 0.0438], ["Ge", 0.8651, 0.6277, 0.0413], ["Si", 0.1364, 0.3756, 0.0487], ["Si", 0.1518, 0.8872, 0.0445], ["Si", 0.6376, 0.4017, 0.0273], ["Si", 0.6369, 0.8861, 0.0473], ["Si", 0.3211, 0.978, 0.0061], ["Si", 0.2749, 0.472, 0.006], ["Si", 0.7786, 0.9736, 0.9993], ["Si", 0.7245, 0.5778, 0.9824], ["Ge", 0.0113, 0.2446, 0.0099], ["Ge", 0.9917, 0.7791, 0.0135], ["Ge", 0.501, 0.3285, 0.971], ["Ge", 0.5075, 0.7642, 0.0078], ["O", 0.3339, 0.4858, 0.5562], ["O", 0.2089, 0.0678, 0.6013], ["O", 0.1742, 0.3699, 0.9059], ["O", 0.9691, 0.4301, 0.9436], ["O", 0.6784, 0.5023, 0.7193], ["O", 0.0897, 0.389, 0.596], ["Si", 0.9103, 0.9762, 0.5517], ["O", 0.4756, 0.1551, 0.6374], ["O", 0.7726, 0.119, 0.6469], ["O", 0.3946, 0.2739, 0.7057], ["O", 0.9278, 0.4108, 0.4579], ["O", 0.4359, 0.7454, 0.9006], ["O", 0.5119, 0.2819, 0.7752], ["O", 0.7943, 0.7253, 0.4828], ["O", 0.7556, 0.6657, 0.8526], ["O", 0.0725, 0.9475, 0.9356], ["O", 0.4306, 0.8804, 0.7501], ["Si", 0.1818, 0.0907, 0.6503], ["O", 0.2698, 0.6135, 0.6268], ["O", 0.3522, 0.3613, 0.9888], ["O", 0.1539, 0.4183, 0.513], ["O", 0.3692, 0.9016, 0.6102], ["N", 0.783, 0.5734, 0.9295], ["O", 0.3531, 0.7281, 0.556], ["N", 0.4098, 0.8747, 0.9768], ["O", 0.0311, 0.6907, 0.9696], ["Si", 0.4149, 0.7232, 0.8504], ["N", 0.5294, 0.6982, 0.6168], ["O", 0.9195, 0.5852, 0.6578], ["O", 0.919, 0.8246, 0.6474], ["Si", 0.4116, 0.7495, 0.7285], ["Si", 0.1362, 0.0756, 0.9426], ["Si", 0.0017, 0.8882, 0.8956], ["Si", 0.0691, 0.33, 0.6415], ["O", 0.2619, 0.9306, 0.5357], ["O", 0.5399, 0.7078, 0.7114], ["O", 0.0558, 0.0865, 0.7775], ["O", 0.5083, 0.2096, 0.9308], ["O", 0.5365, 0.4966, 0.8011], ["Si", 0.0072, 0.5409, 0.6945], ["Si", 0.8466, 0.4085, 0.4997], ["Si", 0.2411, 0.9223, 0.8532], ["O", 0.209, 0.5395, 0.9683], ["O", 0.2436, 0.0404, 0.8245], ["Si", 0.6688, 0.7559, 0.7255], ["O", 0.1873, 0.1375, 0.901], ["O", 0.3156, 0.8149, 0.832], ["O", 0.9335, 0.4459, 0.5391], ["O", 0.9401, 0.2843, 0.7826], ["O", 0.3128, 0.7547, 0.6923], ["O", 0.7353, 0.8805, 0.8241], ["O", 0.2747, 0.2008, 0.7701], ["O", 0.3641, 0.5899, 0.8397], ["O", 0.7085, 0.7017, 0.7713], ["O", 0.5101, 0.0773, 0.7146], ["Si", 0.3993, 0.5389, 0.7932], ["Si", 0.0618, 0.4563, 0.9033], ["O", 0.1084, 0.5912, 0.9002], ["O", 0.764, 0.3184, 0.9155], ["Si", 0.6643, 0.4011, 0.6848], ["O", 0.7794, 0.2787, 0.4971], ["O", 0.5792, 0.3897, 0.6469], ["O", 0.1298, 0.597, 0.5618], ["O", 0.2489, 0.7383, 0.4873], ["O", 0.115, 0.638, 0.6971], ["N", 0.6381, 0.0856, 0.5752], ["O", 0.6578, 0.8999, 0.7308], ["N", 0.6054, 0.3032, 0.8539], ["Si", 0.5081, 0.1542, 0.5868], ["Si", 0.8498, 0.4367, 0.9124], ["O", 0.1277, 0.1367, 0.4673], ["Si", 0.4601, 0.8006, 0.5912], ["O", 0.5301, 0.8812, 0.5567], ["N", 0.7749, 0.3172, 0.702], ["O", 0.4025, 0.0966, 0.5602], ["O", 0.2335, 0.7588, 0.9392], ["O", 0.0203, 0.9257, 0.5811], ["O", 0.9644, 0.9851, 0.5029], ["O", 0.4933, 0.4223, 0.9222], ["O", 0.8124, 0.0784, 0.7897], ["Si", 0.3104, 0.9976, 0.5771], ["O", 0.1668, 0.2325, 0.6539], ["Si", 0.6578, 0.9502, 0.5472], ["Si", 0.0347, 0.8914, 0.6297], ["Si", 0.1718, 0.1449, 0.8], ["O", 0.0426, 0.1688, 0.9632], ["O", 0.88, 0.8751, 0.9895], ["Si", 0.6877, 0.6365, 0.495], ["N", 0.1189, 0.2544, 0.8346], ["O", 0.9189, 0.5045, 0.7358], ["O", 0.9096, 0.1342, 0.7171], ["Si", 0.7972, 0.4273, 0.7422], ["Si", 0.6835, 0.7463, 0.8187], ["O", 0.7368, 0.0266, 0.9536], ["O", 0.4254, 0.8868, 0.4778], ["N", 0.7889, 0.8983, 0.5599], ["Si", 0.9694, 0.3045, 0.8342], ["O", 0.1449, 0.8, 0.6358], ["Si", 0.7984, 0.7083, 0.8994], ["O", 0.6547, 0.961, 0.4954], ["O", 0.321, 0.2813, 0.4943], ["O", 0.7407, 0.2935, 0.5959], ["O", 0.8588, 0.2242, 0.8519], ["Si", 0.271, 0.6058, 0.5754], ["O", 0.6378, 0.4997, 0.58], ["O", 0.3098, 0.9411, 0.8983], ["Si", 0.3002, 0.4184, 0.5107], ["O", 0.943, 0.2634, 0.6451], ["O", 0.7209, 0.8305, 0.9104], ["O", 0.5804, 0.0312, 0.7925], ["Si", 0.2161, 0.2604, 0.8771], ["Si", 0.6388, 0.6438, 0.588], ["O", 0.8852, 0.1155, 0.5698], ["O", 0.894, 0.9814, 0.8894], ["Si", 0.8518, 0.2015, 0.6773], ["Si", 0.7649, 0.1475, 0.5952], ["Si", 0.4173, 0.1427, 0.6834], ["O", 0.3305, 0.4253, 0.7725], ["O", 0.3741, 0.4969, 0.4769], ["Si", 0.2094, 0.6988, 0.6633], ["N", 0.9502, 0.4276, 0.867], ["O", 0.7654, 0.7223, 0.6917], ["Si", 0.5975, 0.3662, 0.8044], ["Si", 0.7055, 0.0204, 0.8183], ["O", 0.0941, 0.6147, 0.452], ["O", 0.9353, 0.7593, 0.8981], ["O", 0.5807, 0.1454, 0.4535], ["O", 0.0744, 0.4218, 0.6805], ["O", 0.769, 0.6703, 0.6082], ["Si", 0.5421, 0.9732, 0.7472], ["O", 0.6154, 0.6726, 0.9786], ["N", 0.6927, 0.0748, 0.8706], ["Si", 0.7292, 0.228, 0.8746], ["O", 0.7342, 0.3869, 0.7863], ["O", 0.6354, 0.6819, 0.5386], ["O", 0.2952, 0.0654, 0.6809], ["Si", 0.0719, 0.4638, 0.5522], ["O", 0.5145, 0.2956, 0.5746], ["Si", 0.3764, 0.295, 0.7562], ["Si", 0.8408, 0.7055, 0.6492], ["Si", 0.9251, 0.1426, 0.7672], ["O", 0.3745, 0.6493, 0.7624], ["Si", 0.4874, 0.305, 0.8913], ["Si", 0.3335, 0.8283, 0.511], ["Si", 0.1467, 0.6495, 0.9448], ["Si", 0.6196, 0.3703, 0.596], ["O", 0.3584, 0.2795, 0.8674], ["O", 0.1018, 0.8837, 0.859], ["O", 0.5815, 0.6355, 0.46], ["O", 0.0666, 0.0076, 0.6596], ["O", 0.5417, 0.7463, 0.8276], ["O", 0.2476, 0.0591, 0.9729], ["Si", 0.7565, 0.9738, 0.9058], ["O", 0.7389, 0.5024, 0.4974], ["Si", 0.3528, 0.8329, 0.9289]]}, "definitions": "The barrier for holes is the channel's valence edge less the insulator's, and that for electrons is the insulator's conduction edge less the channel's. By our own rule, the glass's valence edge passes over one filled level for every 20 anions, which in oxides usually puts it 0.2 to 0.7 eV under the highest, and with nitrogen can put it further. Its conduction edge passes over up to as many empty levels that are spread over fewer than ten atoms.", "notes_on_the_results": {"why_null": "Most of this design's stacks have no gap, so charge can cross their interfaces and pin the line-up. The mean barriers are left null, as are those of each stack with no gap."}, "run_times": ["r²SCAN and HSE06 on the channel's crystal in our DFT code (8 atoms): 227 s on 16 vCPUs (AMD EPYC).", "melt, quench and vibrations of the glass with PET-MAD, 6 runs (119 atoms): 1,652 to 2,579 s each on 4 vCPUs (AMD EPYC).", "r²SCAN relaxation of the glass in our DFT code, 6 runs (119 atoms): 101 to 241 s each on 16 vCPUs (AMD EPYC, Intel Xeon).", "levels of the glass in our DFT code, once with HSE06 and twice with dielectric-dependent PBE0, 6 runs (119 atoms): 208 to 285 s each on 16 vCPUs (AMD EPYC).", "melt and quench of the insulator on the channel with PET-MAD, 10 runs (243 atoms): 519 to 1,297 s each on 16 vCPUs (AMD EPYC, Intel Xeon).", "r²SCAN relaxation of the stack in our DFT code, 10 runs (243 atoms): 213 to 541 s each on 16 vCPUs (AMD EPYC, Intel Xeon)."]}